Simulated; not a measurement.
{"formula": "CoGa2", "space_group": "Fddd", "property": "Bader charges", "method": {"name": "r²SCAN, with Bader's analysis of the density", "program": "our DFT code", "known_error": "In our tests on over 100 crystals, our DFT code's and VASP's mean charges of an element differed by 0.01 e in the median, and by about 0.3 e at most, in perchlorates, where our DFT code's match a calculation with all the electrons."}, "notes": ["A Bader charge is not an oxidation state: in a salt it's usually smaller, and in an alloy it also counts how the atoms share the space.", "Our own script averages the atoms' charges, and gives any maximum of the density on a bond between two like atoms of a non-metal or metalloid to those atoms.", "Electrons between the atoms, as in an electride, count as an atom's unless the density has a maximum there.", "The remaining notes are on the crystal's structure and ground state.", "r²SCAN puts the magnetic metals Cr, Fe and Co too low in energy beside many of their compounds, so one that has been made can seem unstable, most of all where that element is among its competing phases."], "structure": {"origin_choice": 2, "cell": {"a": 4.725, "b": 8.795, "c": 16.207}, "sites": [["Co", "16g", 0.125, 0.125, 0.2553], ["Ga", "16f", 0.125, 0.2767, 0.125], ["Ga", "16g", 0.125, 0.125, 0.5238]], "relaxed_in": "r²SCAN", "starting_structure": "a calculated one from the Open Quantum Materials Database"}, "values": {"mean_charges_e": {"Co": -0.46, "Ga": 0.23}, "mean_basin_volumes_Å3": {"Co": 12.6, "Ga": 14.8}}, "ground_state": {"method": "r²SCAN", "program": "our DFT code", "energy_above_hull_meV_per_atom": 63, "magnetic_order": "none"}, "notes_on_the_results": {"notes": ["The remaining notes are on the crystal's structure and ground state.", "The crystal lies 63 meV per atom above another structure of this formula, one built by analogy with a form of CoZnGa, in space group P4/mmm."]}, "run_times": {"this_property": ["Our DFT code, r²SCAN single point with Bader charges (12 atoms, 540 k-points): 20 s on 16 vCPUs (AMD EPYC)."]}}